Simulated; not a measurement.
{"formula": "TaRhSi", "space_group": "Pnma", "property": "band gap", "method": {"name": "HSE06, without phonons or spin–orbit coupling, but for the values that name the coupling", "program": "dft", "known_error": "In our tests HSE06 closed several narrow gaps, of up to 0.3 eV, and an optical one of 0.75 eV. A zero can also be false where the real crystal has a lower symmetry."}, "values": {"band_gap_eV": 0.0, "band_gap_with_spin_orbit_eV": 0.0}, "structure": {"cell": {"a": 6.378, "b": 3.738, "c": 7.292}, "sites": [["Ta", "4c", 0.0254, 0.25, 0.1728], ["Rh", "4c", 0.1443, 0.25, 0.564], ["Si", "4c", 0.2679, 0.25, 0.8755]], "relaxed_in": "r²SCAN", "starting_structure": "a measured one from the Crystallography Open Database"}, "ground_state": {"method": "r²SCAN", "program": "dft", "energy_above_hull_meV_per_atom": 0, "band_gap_eV": 0.0, "band_gap_with_spin_orbit_eV": 0.0, "magnetic_order": "none"}, "notes_on_the_results": {"notes": ["The valence and conduction bands overlap, by at least 0.64 eV.", "When HSE06 is made self-consistent with spin–orbit coupling, any gap is still under 0.05 eV."]}, "run_times": {"this_property": ["HSE06 single point with band energies (12 atoms, 108 k-points, bands at 7 k-points): 1.8 min on 16 vCPUs (AMD EPYC).", "HSE06+SOC single point with band energies (12 atoms, 108 k-points, bands at 2 k-points): 5.3 min on 32 vCPUs (AMD EPYC).", "Together these used 3.3 vCPU-hours."]}}